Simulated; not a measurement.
{"formula": "CuVO(SeO3)2", "space_group": "P2_1/c", "property": "orbital make-up of the electronic states", "method": {"name": "r²SCAN+rVV10, with Löwdin's projections of the states", "program": "our DFT code", "known_error": "In our tests on 61 crystals, our DFT code and VASP agreed within 0.05 eV on a centre and 1 point on a share nine times in ten, but another choice of orbitals often changes a share by 10 to 60% of itself, and typically moves a centre by 0.1 eV, or by 0.3 for an early metal's d and 0.7 for a metal's p."}, "notes": ["Our DFT code projects the states on free atoms' orbitals, made orthogonal by Löwdin's method, and our own script averages over energy, so counts and shares are approximate.", "A shell's centre is the mean energy of the middle 80% of its filled states, over all its element's atoms, and its marks are the means around their 10% and 90% points. Its count includes its share of the bonds, so a formally empty shell has one too.", "What a shell has below the lowest energy that is counted, as in the 2s bands of N, O and F, is left out, so its count can be short.", "Energies are from the valence-band top, and states are counted down to −12 eV. A shell may have gaps between its marks, so its centre is a mean and needn't be a level. Weight in a distant band can pull a mark far out, and the centre too.", "The shares of the highest filled and the lowest empty state are means over any states that are degenerate with them. Those within 0.3 eV can differ, since a flatter band nearby can outweigh that state.", "The rest of the states lies in shells that aren't named, such as most elements' outer s, or in no orbital, as between the atoms. Most metals' empty p shells aren't projected on, so their neighbours' counts and shares take in part of that weight.", "These states are calculated without spin–orbit coupling, which would split Se 4p.", "The remaining notes are on the crystal's structure and ground state.", "r²SCAN binds monovalent Cu in oxides too weakly against divalent Cu and the metal, by about 0.1 eV for each Cu atom in our test against measurement. So it makes Cu₂O unstable against CuO and Cu, though the real one is stable.", "Without a U, the gap in r²SCAN+rVV10 of a compound with moments on an open d shell can be several times too narrow.", "r²SCAN+rVV10 can choose the wrong magnetic order, or give one to a crystal that really has none."], "values": {"filled_shells": {"Cu 3d": {"electrons_per_atom": 9.2, "centre_eV": -2.74, "lower_mark_eV": -5.2, "upper_mark_eV": -1.5}, "V 3d": {"electrons_per_atom": 3.0, "centre_eV": -3.5, "lower_mark_eV": -6.7, "upper_mark_eV": 0.0}, "Se 4p": {"electrons_per_atom": 2.0, "centre_eV": -6.49, "lower_mark_eV": -8.1, "upper_mark_eV": -2.8}, "O 2p": {"electrons_per_atom": 4.7, "centre_eV": -4.46, "lower_mark_eV": -7.6, "upper_mark_eV": -2.3}}, "shares_within_0.3_eV_of_the_valence_band_top_percent": {"V 3d": 71, "O 2p": 19, "Cu 3d": 5, "Se 4p": 2, "the rest": 3}, "shares_within_0.3_eV_of_the_conduction_band_bottom_percent": {"Cu 3d": 58, "O 2p": 26, "V 3d": 5, "Se 4p": 4, "the rest": 6}, "shares_of_the_highest_filled_state_percent": {"V 3d": 72, "O 2p": 21, "Cu 3d": 2, "Se 4p": 2, "the rest": 2}, "shares_of_the_lowest_empty_state_percent": {"Cu 3d": 57, "O 2p": 24, "Se 4p": 7, "V 3d": 5, "the rest": 7}}, "structure": {"cell": {"a": 7.865, "b": 8.826, "c": 8.415, "beta": 101.04}, "sites": [["Cu", "4e", 0.1323, 0.1231, 0.4836], ["V", "4e", 0.2005, 0.5068, 0.4454], ["Se", "4e", 0.1771, 0.673, 0.785], ["Se", "4e", 0.383, 0.2305, 0.2506], ["O", "4e", 0.0587, 0.595, 0.6103], ["O", "4e", 0.0822, 0.5923, 0.9325], ["O", "4e", 0.0839, 0.6534, 0.2748], ["O", "4e", 0.2286, 0.181, 0.0787], ["O", "4e", 0.2772, 0.1028, 0.7702], ["O", "4e", 0.3349, 0.1074, 0.3873], ["O", "4e", 0.365, 0.6109, 0.5179]], "relaxed_in": "r²SCAN+rVV10", "starting_structure": "a measured one from the Crystallography Open Database"}, "ground_state": {"method": "r²SCAN+rVV10", "program": "our DFT code", "energy_above_hull_meV_per_atom": 15, "magnetic_order": "antiferromagnetic"}, "run_times": {"this_property": ["Our DFT code, r²SCAN+rVV10 single point with density of states (88 atoms, 48 k-points, 196-point k-mesh for the density of states, spin-polarised): 28 min on 16 vCPUs (AMD EPYC)."]}}